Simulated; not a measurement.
{"formula": "Ba2Ag2F7", "space_group": "C2/m", "property": "magnetic ground state among collinear orders", "method": {"name": "r²SCAN", "program": "dft", "known_error": "On insulators without a U in our tests, it told rightly whether a magnet has a net moment or is an antiferromagnet in 124 of 135, missed measured ordered moments by 0.4 μB on average, and gave an order to 9 of 22 that really have none. Its competing phases and elements may have used any of our builds. Put on one zero, their energies agreed within 0.13 meV per atom in nine of ten, but about one magnetic run in fifty ended in another state."}, "notes": ["The moments are spins alone, and a site's is that within a sphere whose radius is about 0.4 of its atom's shortest bond.", "A label such as F1 counts that element's sites, in the structure's order."], "caution": "Some of these results are doubtful; see the notes after them.", "structure": {"cell": {"a": 8.123, "b": 8.513, "c": 5.497, "beta": 97.59}, "sites": [["Ag", "4g", 0, 0.2642, 0], ["Ba", "4i", 0.2408, 0, 0.4201], ["F", "2a", 0, 0, 0], ["F", "4i", 0.4817, 0, 0.7593], ["F", "8j", 0.1722, 0.2224, 0.7292]], "relaxed_in": "r²SCAN", "starting_structure": "a calculated one from the Alexandria database"}, "values": {"magnetic_order": "ferromagnetic", "kind_of_order_is_decided_in_this_method": false, "net_moment_μB_per_formula_unit": 1.0, "magnetisation_T": 0.062, "site_moments_μB": {"Ag": 0.31, "F1": 0.14, "F3": 0.05}, "list_of_orders": [{"order": "parallel spins", "energy_meV_per_magnetic_atom": 0}, {"order": "spins opposed in none of the Ag–Ag pairs at 4.02 Å, half at 4.07 Å, none at 4.50 Å, half at 5.50 Å and all at 6.39 Å", "energy_meV_per_magnetic_atom": 0.2}, {"order": "spins opposed in none of the Ag–Ag pairs at 4.02 Å, none at 4.07 Å, none at 4.50 Å, all at 5.50 Å and all at 6.39 Å", "energy_meV_per_magnetic_atom": 0.2}, {"order": "spins opposed in none of the Ag–Ag pairs at 4.02 Å, all at 4.07 Å, none at 4.50 Å, all at 5.50 Å and none at 6.39 Å", "energy_meV_per_magnetic_atom": 0.3}, {"order": "spins opposed in all of the Ag–Ag pairs at 4.02 Å, none at 4.07 Å, all at 4.50 Å, none at 5.50 Å and none at 6.39 Å (0.2 μB on Ag)", "energy_meV_per_magnetic_atom": 87}]}, "ground_state": {"method": "r²SCAN", "program": "dft", "energy_above_hull_meV_per_atom": 106}, "notes_on_the_results": {"notes": ["By their coarse meshes of k-points, the list's energies can be several meV off.", "The magnetic order is undecided, since the lowest states are too close to rank with confidence. One of them has opposed spins and no net moment, and the values are for another. The pairs that F bridges at over 140° are Ag–F–Ag at 4.50 Å (180°).", "This is the lowest state found from 16 collinear starts. The list's distances and energies, per Ag, are from rougher runs with fewer k-points, on the structure relaxed from parallel spins. With the full k-points, and relaxed only where that promised a gain, the best other state of short period (spins opposed in none of the pairs at 4.02 Å, none at 4.07 Å, none at 4.50 Å, all at 5.50 Å and all at 6.39 Å) lies 0.2 meV per Ag higher. An order that turns over less often, as with two layers up and two down, or unevenly, as with one spin in four, lies closer to parallel spins, at +0.2 meV per Ag with the full k-points, but isn't counted as the best other state. The gap depends on the order: in r²SCAN and on the same k-points, another state, with opposed spins and no net moment, has a gap that is 0.05 eV wider. The list leaves out further states, from +0.4 up. In the list, the state at +87 is a metal.", "Without a U, the gap in r²SCAN of a compound with moments on an open d shell can be several times too narrow."]}}